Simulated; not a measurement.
{"material": "amorphous Ti₂Y₂O₇ on monolayer MoS₂", "family": "amorphous insulators on monolayer channels", "design": {"channel": "MoS2", "host": "Y", "guest": "Ti", "share": 0.5, "nitrogen": 0}, "what": "one periodic stack of amorphous Ti₂Y₂O₇ and monolayer MoS₂, with two interfaces", "formula": "Mo12Ti20Y20H8O74S24", "method": "A stack is periodic, with one perfect trigonal prismatic sheet of 12 formula units between the two faces of a film of the insulator. The film was melted and quenched alone by the learned potential PET-MAD, with every mass set to 25 u, and four hydrogens on each face, which extra anions balance (two H₂O in an oxide). Restraints kept it within 21 Å, the anions apart, and each hydrogen on an anion near its face. That potential, with D3's dispersion, laid the sheet on the film and set the stack's height. Then r²SCAN+rVV10 relaxed its atoms for up to about eight steps at Γ, and r²SCAN at one other k-point lined up the sheet and the film's middle by the potentials at their atoms. The insulator's edges are medians over 6 cells of the glass alone, which PET-MAD quenched and r²SCAN relaxed. They are from PBE0 with 1/ε∞ of exact exchange, in one snapshot of PET-MAD's zero-point and 300 K vibrations. The sheet is cut from the 2H crystal, as r²SCAN+rVV10 relaxes that. Its edges are the free sheet's in HSE06, each moved as spin–orbit coupling moves r²SCAN's. The code is our DFT code, but for the crystal, the spin–orbit shifts and the glass's ε∞, which are VASP's.", "check_against_measurements": {"summary": "This method failed its check, against 20 barriers for holes by photoemission on MoS₂ and WS₂ of one or more layers. A change of insulator was 1.31 eV off (root mean square), where 0.5 was allowed and predicting no change gives 1.28. The values were 1.0 eV off, and the worst, one each of TiO₂ and ZnO, 2.5 eV. Three changes of channel on silica were 0.95 eV off, against 0.57. Six conduction edges by internal photoemission were from 0.4 eV too low to 1.4 eV too high. These figures are from before hydrogen was tethered to the anions in the melt. The channel's gap, which the barrier for electrons subtracts, is unchecked, as are the density, the permittivity and the bonds.", "properties": {}}, "caveats": ["The barriers rest on the dipoles of the film's faces, which the potential and the assumed amount of hydrogen set, and the standard errors leave that out. The potential feels no long-range field, and nothing keeps a film unpolarised. So a stack's barriers are for the film's middle, between faces whose own can differ by 2 eV. An insulator that is grown on a sheet may meet it quite differently, and its screening of the sheet's gap isn't included.", "A stack has a gap if r²SCAN gives it over 0.3 eV at its one k-point. The others are averaged in, and the mean is unsound if they are the majority.", "By our own rule, a cell is partly crystallised if its cations' strongest Bragg peak is over half a perfect crystal's. Glassy ones have 0.15 to 0.4 of it, and some lie between.", "The hybrid's gaps of these glasses can miss those of real films by about 2 eV either way. Silica's is 9.9 eV against a measured 8.9 (Afanas'ev and Stesmans, 2000).", "The quick quench leaves defects in some films, such as molecules of water, or silicon with under four anions."], "against_photoemission": "This very pair wasn't compared. In the check's TiO₂ on monolayer MoS₂, the barrier for holes is within 0.1 eV of one group's measured value. In the check's TiO₂ on multilayer MoS₂, the barrier for holes is 2.49 eV above one group's measured value. Those two groups' measurements conflict by about 2.5 eV, once the calculated change with thickness is allowed for. This design may miss by another amount.", "this_stack": {"electron_barrier_ev": 2.177, "hole_barrier_ev": 0.955, "r2scan_gap_at_one_k_point_ev": 2.09}, "mean_of_all_stacks": {"electron_barrier_ev": 2.047, "hole_barrier_ev": 1.086, "percent_with_a_gap": 100.0}, "partly_crystallised": false, "strongest_bragg_peak_of_the_cations": 0.248, "closest_pair_across_without_hydrogen": {"atoms": "S–O", "angstrom": 3.0}, "hydrogens_on_no_anion": 0, "oxygens_with_two_or_more_hydrogens": 0, "quench_ps": 14.7, "structure_from_learned_potential": {"lattice_angstrom": [[11.0, 0.0, 0.0], [-5.5, 9.526, 0.0], [0.0, 0.0, 25.596]], "sites_fractional": [["Mo", 0.1579, 0.6572, 0.0637], ["S", 0.8248, 0.3243, 0.0036], ["S", 0.8255, 0.3247, 0.1247], ["Mo", 0.3237, 0.9898, 0.0636], ["S", 0.9914, 0.6571, 0.0031], ["S", 0.9918, 0.6577, 0.1244], ["Mo", 0.1576, 0.1578, 0.0636], ["S", 0.824, 0.8236, 0.0032], ["S", 0.8245, 0.8235, 0.1246], ["Mo", 0.3245, 0.4909, 0.0638], ["S", 0.9907, 0.1574, 0.0032], ["S", 0.9919, 0.1583, 0.1245], ["Mo", 0.4911, 0.8234, 0.0643], ["S", 0.1581, 0.491, 0.0031], ["S", 0.1584, 0.4915, 0.1245], ["Mo", 0.4908, 0.3241, 0.0638], ["S", 0.1575, 0.9905, 0.0029], ["S", 0.1564, 0.9906, 0.1238], ["Mo", 0.6578, 0.6573, 0.064], ["S", 0.3245, 0.3243, 0.0029], ["S", 0.3238, 0.3243, 0.1244], ["Mo", 0.8244, 0.9903, 0.0641], ["S", 0.4917, 0.6579, 0.0033], ["S", 0.4909, 0.6571, 0.1247], ["Mo", 0.6582, 0.1571, 0.0642], ["S", 0.3252, 0.8238, 0.0031], ["S", 0.3241, 0.8238, 0.1247], ["Mo", 0.8253, 0.4912, 0.064], ["S", 0.4918, 0.1572, 0.0032], ["S", 0.4892, 0.1567, 0.1243], ["Mo", 0.9905, 0.823, 0.0636], ["S", 0.6584, 0.4909, 0.0033], ["S", 0.658, 0.4909, 0.1245], ["Mo", 0.9918, 0.3246, 0.0639], ["S", 0.6573, 0.9897, 0.0037], ["S", 0.6578, 0.9905, 0.1251], ["Ti", 0.422, 0.0077, 0.4476], ["O", 0.5846, 0.9795, 0.5958], ["Ti", 0.168, 0.3404, 0.6193], ["Ti", 0.9179, 0.407, 0.4868], ["O", 0.3872, 0.9609, 0.8156], ["O", 0.5173, 0.8948, 0.4737], ["Ti", 0.9471, 0.6829, 0.3556], ["O", 0.2225, 0.5332, 0.6427], ["O", 0.1026, 0.7477, 0.6478], ["O", 0.5582, 0.3192, 0.448], ["Y", 0.5635, 0.9723, 0.342], ["O", 0.7207, 0.935, 0.3829], ["Ti", 0.4092, 0.3005, 0.6616], ["Y", 0.6229, 0.6947, 0.3829], ["O", 0.8338, 0.7608, 0.3448], ["Y", 0.3216, 0.6781, 0.4543], ["O", 0.2143, 0.3948, 0.5535], ["O", 0.4967, 0.5981, 0.4585], ["Y", 0.1555, 0.6392, 0.5824], ["O", 0.2692, 0.3229, 0.4213], ["O", 0.1941, 0.185, 0.6453], ["O", 0.2479, 0.5637, 0.7465], ["O", 0.0171, 0.2118, 0.3462], ["Y", 0.9563, 0.0019, 0.3738], ["O", 0.3734, 0.7014, 0.5451], ["Y", 0.1507, 0.9543, 0.6037], ["O", 0.8325, 0.2893, 0.7936], ["O", 0.1396, 0.012, 0.5204], ["O", 0.0981, 0.5242, 0.5024], ["O", 0.1629, 0.0373, 0.783], ["O", 0.781, 0.9792, 0.6651], ["Y", 0.6321, 0.316, 0.3708], ["Y", 0.4943, 0.0438, 0.6577], ["O", 0.6123, 0.712, 0.6235], ["Y", 0.9768, 0.3794, 0.3494], ["Y", 0.5893, 0.3095, 0.5309], ["O", 0.0977, 0.719, 0.3151], ["Ti", 0.8512, 0.6407, 0.5385], ["Ti", 0.7806, 0.8093, 0.6466], ["O", 0.3671, 0.8712, 0.3884], ["O", 0.2766, 0.0354, 0.4324], ["O", 0.8936, 0.3062, 0.428], ["O", 0.1132, 0.6097, 0.8366], ["Ti", 0.3409, 0.0733, 0.775], ["O", 0.5225, 0.2271, 0.7982], ["O", 0.6392, 0.8985, 0.7982], ["Y", 0.8758, 0.2432, 0.7149], ["O", 0.4582, 0.1395, 0.3223], ["O", 0.3666, 0.304, 0.2632], ["O", 0.7203, 0.2487, 0.6431], ["O", 0.3757, 0.8397, 0.2864], ["O", 0.8214, 0.5025, 0.4883], ["O", 0.749, 0.9479, 0.5276], ["O", 0.6071, 0.4096, 0.6786], ["O", 0.2662, 0.8336, 0.4853], ["O", 0.5958, 0.1126, 0.4093], ["O", 0.6862, 0.1262, 0.8989], ["Ti", 0.7874, 0.4389, 0.6517], ["O", 0.4804, 0.0818, 0.5158], ["O", 0.3822, 0.4425, 0.6362], ["O", 0.4343, 0.1885, 0.6162], ["O", 0.3242, 0.9646, 0.7176], ["O", 0.473, 0.5287, 0.7316], ["O", 0.8156, 0.6486, 0.6731], ["O", 0.3197, 0.8942, 0.5944], ["O", 0.4587, 0.7901, 0.7023], ["O", 0.7212, 0.7729, 0.7245], ["O", 0.035, 0.1875, 0.7368], ["O", 0.1552, 0.0774, 0.3349], ["O", 0.4087, 0.3515, 0.5149], ["Y", 0.4697, 0.5628, 0.5594], ["O", 0.8896, 0.7844, 0.4869], ["O", 0.7453, 0.2139, 0.3178], ["Y", 0.2413, 0.3039, 0.3321], ["Ti", 0.1311, 0.1094, 0.721], ["Y", 0.2419, 0.945, 0.3428], ["O", 0.9014, 0.4655, 0.7062], ["Ti", 0.9091, 0.9492, 0.5233], ["Ti", 0.6528, 0.5712, 0.7263], ["Y", 0.266, 0.761, 0.7732], ["O", 0.6185, 0.2795, 0.236], ["O", 0.896, 0.8349, 0.5872], ["Ti", 0.6431, 0.893, 0.7223], ["Ti", 0.3606, 0.5868, 0.696], ["O", 0.1641, 0.5784, 0.3902], ["Y", 0.8142, 0.1268, 0.5911], ["O", 0.3415, 0.22, 0.7253], ["O", 0.4445, 0.6981, 0.3522], ["O", 0.6486, 0.0643, 0.7271], ["O", 0.8469, 0.4946, 0.3613], ["O", 0.1907, 0.4876, 0.3009], ["Ti", 0.1172, 0.8651, 0.4775], ["Y", 0.7458, 0.0701, 0.4569], ["O", 0.2878, 0.0057, 0.2405], ["Ti", 0.4519, 0.4118, 0.4419], ["Ti", 0.4302, 0.1907, 0.2571], ["Ti", 0.4528, 0.903, 0.5464], ["Ti", 0.0014, 0.7535, 0.6981], ["Ti", 0.2658, 0.657, 0.3304], ["O", 0.8859, 0.5159, 0.591], ["O", 0.0529, 0.7216, 0.7605], ["Y", 0.1719, 0.2232, 0.4984], ["O", 0.6648, 0.5429, 0.5568], ["O", 0.96, 0.0603, 0.457], ["O", 0.9896, 0.2895, 0.6374], ["O", 0.7944, 0.2453, 0.5238], ["Y", 0.6326, 0.1049, 0.8206], ["Y", 0.9041, 0.5073, 0.794], ["O", 0.7175, 0.531, 0.7824], ["O", 0.0043, 0.1214, 0.5614], ["O", 0.0254, 0.9295, 0.6842], ["O", 0.5305, 0.4611, 0.3726], ["O", 0.0527, 0.8124, 0.4065], ["O", 0.0583, 0.7525, 0.5418], ["H", 0.2139, 0.986, 0.2158], ["H", 0.659, 0.3493, 0.2089], ["H", 0.7245, 0.2354, 0.2831], ["H", 0.34, 0.8608, 0.2552], ["H", 0.7735, 0.1774, 0.917], ["H", 0.5622, 0.3255, 0.7896], ["H", 0.662, 0.8366, 0.8167], ["H", 0.1412, 0.5553, 0.8576]]}, "structure_after_r2scan": {"lattice_angstrom": [[11.0, 0.0, 0.0], [-5.5, 9.526, 0.0], [0.0, 0.0, 25.596]], "sites_fractional": [["Mo", 0.1324, 0.6753, 0.0815], ["S", 0.7989, 0.3415, 0.02], ["S", 0.8022, 0.343, 0.1418], ["Mo", 0.299, 0.0086, 0.0819], ["S", 0.966, 0.6759, 0.0204], ["S", 0.9654, 0.6748, 0.1426], ["Mo", 0.1328, 0.1758, 0.0814], ["S", 0.7991, 0.8426, 0.0208], ["S", 0.799, 0.8421, 0.1429], ["Mo", 0.2994, 0.5092, 0.0814], ["S", 0.9655, 0.1744, 0.0204], ["S", 0.9667, 0.1766, 0.1425], ["Mo", 0.4659, 0.8423, 0.082], ["S", 0.1333, 0.5097, 0.0202], ["S", 0.1324, 0.5086, 0.1424], ["Mo", 0.4658, 0.343, 0.0814], ["S", 0.1327, 0.0084, 0.0207], ["S", 0.1317, 0.0087, 0.1427], ["Mo", 0.6325, 0.6759, 0.0817], ["S", 0.2991, 0.3424, 0.0203], ["S", 0.2989, 0.3429, 0.1424], ["Mo", 0.7992, 0.009, 0.082], ["S", 0.4663, 0.6764, 0.0207], ["S", 0.4656, 0.6751, 0.1429], ["Mo", 0.6334, 0.1761, 0.0818], ["S", 0.2997, 0.8426, 0.0208], ["S", 0.2985, 0.841, 0.1428], ["Mo", 0.7995, 0.5086, 0.0812], ["S", 0.466, 0.1753, 0.0208], ["S", 0.4659, 0.1769, 0.1422], ["Mo", 0.9655, 0.8418, 0.0817], ["S", 0.6325, 0.5094, 0.0204], ["S", 0.6331, 0.5093, 0.1423], ["Mo", 0.9666, 0.3424, 0.0808], ["S", 0.6325, 0.0087, 0.0211], ["S", 0.6326, 0.0094, 0.1433], ["Ti", 0.4437, 0.9666, 0.4352], ["O", 0.5861, 0.9522, 0.5952], ["Ti", 0.1624, 0.3346, 0.6149], ["Ti", 0.9257, 0.4117, 0.4773], ["O", 0.388, 0.9439, 0.8086], ["O", 0.5283, 0.8515, 0.457], ["Ti", 0.9513, 0.7017, 0.3505], ["O", 0.2168, 0.5271, 0.636], ["O", 0.1127, 0.753, 0.6355], ["O", 0.5735, 0.3068, 0.4533], ["Y", 0.6028, 0.0061, 0.3272], ["O", 0.7344, 0.953, 0.3742], ["Ti", 0.3965, 0.2822, 0.6575], ["Y", 0.6553, 0.7175, 0.4058], ["O", 0.8388, 0.7792, 0.3512], ["Y", 0.3244, 0.6292, 0.4526], ["O", 0.2136, 0.3831, 0.5493], ["O", 0.5085, 0.5782, 0.4712], ["Y", 0.161, 0.6377, 0.572], ["O", 0.2913, 0.3354, 0.4226], ["O", 0.1841, 0.1769, 0.6433], ["O", 0.2411, 0.5449, 0.7402], ["O", 0.0383, 0.2383, 0.3455], ["Y", 0.9669, 0.0224, 0.366], ["O", 0.384, 0.6811, 0.5414], ["Y", 0.1516, 0.9545, 0.5937], ["O", 0.8303, 0.2744, 0.7874], ["O", 0.1455, 0.0036, 0.5101], ["O", 0.109, 0.513, 0.4929], ["O", 0.1587, 0.0121, 0.7763], ["O", 0.7888, 0.9702, 0.6585], ["Y", 0.6727, 0.3325, 0.3777], ["Y", 0.4828, 0.022, 0.6487], ["O", 0.6186, 0.6973, 0.6172], ["Y", 0.0019, 0.4088, 0.338], ["Y", 0.5639, 0.2593, 0.5358], ["O", 0.0826, 0.7774, 0.3026], ["Ti", 0.8488, 0.632, 0.5276], ["Ti", 0.7885, 0.8013, 0.6393], ["O", 0.3928, 0.8726, 0.3683], ["O", 0.3098, 0.0208, 0.4301], ["O", 0.8815, 0.3211, 0.4147], ["O", 0.1011, 0.5935, 0.8276], ["Ti", 0.3396, 0.0549, 0.7685], ["O", 0.5227, 0.211, 0.7903], ["O", 0.6677, 0.9102, 0.788], ["Y", 0.8764, 0.2238, 0.7107], ["O", 0.4887, 0.1673, 0.3246], ["O", 0.3872, 0.3248, 0.2669], ["O", 0.6885, 0.243, 0.6134], ["O", 0.4393, 0.8148, 0.2775], ["O", 0.8459, 0.5222, 0.4733], ["O", 0.7471, 0.9503, 0.5206], ["O", 0.5942, 0.3966, 0.6677], ["O", 0.288, 0.8081, 0.477], ["O", 0.6079, 0.106, 0.4019], ["O", 0.6685, 0.1115, 0.8945], ["Ti", 0.7823, 0.4318, 0.6342], ["O", 0.5309, 0.0553, 0.5038], ["O", 0.3705, 0.4295, 0.6353], ["O", 0.3999, 0.1537, 0.6111], ["O", 0.3202, 0.9462, 0.7112], ["O", 0.4725, 0.5201, 0.7258], ["O", 0.818, 0.6357, 0.6632], ["O", 0.3306, 0.8856, 0.5799], ["O", 0.4572, 0.7756, 0.6977], ["O", 0.7233, 0.762, 0.7159], ["O", 0.0302, 0.1675, 0.7366], ["O", 0.1793, 0.1028, 0.3392], ["O", 0.4046, 0.3219, 0.5178], ["Y", 0.4774, 0.5396, 0.5581], ["O", 0.8204, 0.7537, 0.4815], ["O", 0.7726, 0.2328, 0.3078], ["Y", 0.2637, 0.3304, 0.3348], ["Ti", 0.1262, 0.0924, 0.7165], ["Y", 0.2575, 0.9634, 0.3402], ["O", 0.8736, 0.4283, 0.6936], ["Ti", 0.9007, 0.9375, 0.5154], ["Ti", 0.6489, 0.5582, 0.716], ["Y", 0.2618, 0.7432, 0.7669], ["O", 0.6469, 0.3274, 0.24], ["O", 0.8998, 0.8248, 0.5786], ["Ti", 0.6466, 0.8842, 0.7127], ["Ti", 0.3563, 0.5739, 0.6896], ["O", 0.1783, 0.5994, 0.3821], ["Y", 0.8116, 0.12, 0.5833], ["O", 0.3364, 0.2047, 0.7215], ["O", 0.4388, 0.6388, 0.3711], ["O", 0.6465, 0.0564, 0.7138], ["O", 0.8665, 0.5117, 0.3446], ["O", 0.2191, 0.5006, 0.2971], ["Ti", 0.156, 0.8647, 0.469], ["Y", 0.756, 0.0794, 0.4503], ["O", 0.3229, 0.0206, 0.2496], ["Ti", 0.4755, 0.404, 0.4452], ["Ti", 0.4581, 0.2183, 0.2607], ["Ti", 0.4705, 0.879, 0.5397], ["Ti", 0.0046, 0.7435, 0.6864], ["Ti", 0.3187, 0.665, 0.3324], ["O", 0.9115, 0.5157, 0.5821], ["O", 0.0509, 0.6972, 0.7469], ["Y", 0.1742, 0.2143, 0.4942], ["O", 0.6751, 0.5016, 0.5578], ["O", 0.9605, 0.0564, 0.4515], ["O", 0.9801, 0.2753, 0.633], ["O", 0.8256, 0.2485, 0.5146], ["Y", 0.6325, 0.0929, 0.8157], ["Y", 0.8956, 0.4903, 0.7816], ["O", 0.7113, 0.5143, 0.772], ["O", 0.0035, 0.102, 0.5571], ["O", 0.0212, 0.9174, 0.6768], ["O", 0.5829, 0.4847, 0.3855], ["O", 0.0647, 0.809, 0.4067], ["O", 0.0573, 0.7471, 0.5277], ["H", 0.2387, 0.9817, 0.2286], ["H", 0.6894, 0.4263, 0.2326], ["H", 0.745, 0.2718, 0.2786], ["H", 0.4033, 0.8173, 0.2436], ["H", 0.7271, 0.1524, 0.9243], ["H", 0.5588, 0.3086, 0.7809], ["H", 0.7048, 0.858, 0.8053], ["H", 0.1248, 0.5367, 0.8491]]}, "definitions": "The barrier for holes is the channel's valence edge less the insulator's, and that for electrons is the insulator's conduction edge less the channel's. By our own rule, the glass's valence edge passes over one filled level for every 20 anions, which in oxides usually puts it 0.2 to 0.7 eV under the highest, and with nitrogen can put it further. Its conduction edge passes over up to as many empty levels that are spread over fewer than ten atoms.", "run_times": ["r²SCAN and HSE06 on the channel in our DFT code, 2 runs (3 to 12 atoms): 8 to 30 s each on 16 vCPUs (AMD EPYC, Intel Xeon).", "melt, quench and vibrations of the glass with PET-MAD, 6 runs (99 atoms): 2,020 to 2,360 s each on 4 vCPUs (AMD EPYC).", "r²SCAN relaxation of the glass in our DFT code, 6 runs (99 atoms): 101 to 805 s each on 16 vCPUs (AMD EPYC, Intel Xeon).", "levels of the glass in our DFT code, once with HSE06 and twice with dielectric-dependent PBE0, 6 runs (99 atoms): 215 to 1,195 s each on 16 vCPUs (AMD EPYC, Intel Xeon).", "melt and quench of the film with PET-MAD, 16 runs (122 atoms): 1,054 to 2,323 s each on 4 vCPUs (AMD EPYC, Intel Xeon).", "relaxation of the sheet on the film with PET-MAD and D3, 16 runs (158 atoms): 390 to 633 s each on 4 vCPUs (AMD EPYC, Intel Xeon).", "r²SCAN+rVV10 relaxation of the stack in our DFT code, 16 runs (158 atoms): 59 to 191 s each on 16 vCPUs (AMD EPYC, Intel Xeon)."]}